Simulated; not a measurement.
{"formula": "Ba2PdAu3In4", "space_group": "P-4m2", "property": "relaxed structure and formation energy", "method": {"name": "r²SCAN", "program": "dft", "known_error": "On alloys and other crystals with few anions or none in our tests, it missed measured formation enthalpies by 0.05 eV per atom and volumes by 1.5% on average. Its competing phases and elements may have used any of our builds. Put on one zero, their energies agreed within 0.13 meV per atom in nine of ten, but about one magnetic run in fifty ended in another state."}, "notes": ["A learned potential took the relaxation's first steps, and DFT finished it. No distortion of lower symmetry was looked for, except any that an order of spins or orbitals brings, so the crystal may be unstable against one.", "The values with spin–orbit coupling rest on a further run, with no atom moved. All the others leave it out.", "The hull is built from a list of measured and predicted phases of these elements, in the same method. Most of those were relaxed by a learned potential and then loosely by DFT, which in a few left the potential's cell as it was.", "In our tests the cohesive energies of 22 transition metals missed by 0.4 eV per atom on average, and a compound carries its elements' errors in proportion.", "The states at the Fermi level are averaged over about 0.1 eV.", "A label such as Au1 counts that element's sites, in the structure's order.", "The formation energy is relative to bcc Ba, fcc Pd (ferromagnetic in r²SCAN, unlike the real metal; the moments lower that metal by about 10 meV per Pd atom), fcc Au and tetragonal In.", "Our list of phases has no other structure of this formula, so none was compared."], "values": {"formation_energy_eV_per_atom": -0.661, "energy_above_hull_meV_per_atom": 10, "cohesive_energy_eV_per_atom": 3.46, "band_gap_eV": 0.0, "states_at_fermi_level_per_eV_per_atom": 0.53, "unenhanced_sommerfeld_coefficient_mJ_per_K2_per_mol_of_atoms": 1.24, "density_g_per_cm3": 9.15, "volume_Å3_per_atom": 25.98, "magnetic_order": "none", "formation_energy_with_spin_orbit_eV_per_atom": -0.669, "band_gap_with_spin_orbit_eV": 0.0, "states_at_fermi_level_with_spin_orbit_per_eV_per_atom": 0.51, "dimensions_of_bonding": 3, "is_polar": false, "nearest_neighbours_Å": {"Au–In": 2.73, "Pd–In": 2.73, "Ba–Pd": 3.6}, "neighbours": {"Ba": "2 Pd at 3.60 Å, 6 Au (2 at 3.60 and 4 at 3.70 Å) and 9 In (4 at 3.71, 4 at 3.75 and 1 at 3.92 Å)", "Pd": "4 In at 2.73 Å, 4 Au at 3.43 Å and 4 Ba at 3.60 Å", "Au1": "4 In at 2.73 Å, 4 Pd at 3.43 Å and 4 Ba at 3.60 Å", "Au2": "5 In (1 at 2.78 and 4 at 2.84 Å) and 4 Ba at 3.70 Å", "In1 and In2": "4 Au at 2.84 Å, 4 In at 3.43 Å and 4 Ba at 3.75 Å [distorted cuboctahedron]", "In3": "2 Pd at 2.73 Å, 3 Au (2 at 2.73 and 1 at 2.78 Å) and 5 Ba (4 at 3.71 and 1 at 3.92 Å)"}, "lowest_mixture_of_other_formulas": [{"formula": "BaAuIn3", "space_group": "I4mm", "share_of_atoms": 0.441, "formation_energy_eV_per_atom": -0.616, "structure_is_by_analogy": true}, {"formula": "BaAu2", "space_group": "P6/mmm", "share_of_atoms": 0.318, "formation_energy_eV_per_atom": -0.816, "structure_is_from": "the Materials Project"}, {"formula": "Pd2In3", "space_group": "P-3m1", "share_of_atoms": 0.206, "formation_energy_eV_per_atom": -0.556, "structure_is_from": "the Materials Project"}, {"formula": "BaPd3In2", "space_group": "P6mm", "share_of_atoms": 0.035, "formation_energy_eV_per_atom": -0.707, "structure_is_from": "our own calculations"}], "energy_above_that_mixture_meV_per_atom": 10}, "structure": {"cell": {"a": 4.853, "c": 11.031}, "sites": [["Ba", "2g", 0, 0.5, 0.2412], ["Pd", "1a", 0, 0, 0], ["Au", "1b", 0.5, 0.5, 0], ["Au", "2g", 0, 0.5, 0.6334], ["In", "1c", 0.5, 0.5, 0.5], ["In", "1d", 0, 0, 0.5], ["In", "2g", 0, 0.5, 0.8857]], "relaxed_in": "r²SCAN", "before_relaxation": {"source": "a calculated one from the Alexandria database", "space_group": "P-4m2", "cell": {"a": 4.914, "c": 11.087}, "sites": [["Ba", "2g", 0, 0.5, 0.2411], ["Pd", "1a", 0, 0, 0], ["Au", "1b", 0.5, 0.5, 0], ["Au", "2g", 0, 0.5, 0.635], ["In", "1c", 0.5, 0.5, 0.5], ["In", "1d", 0, 0, 0.5], ["In", "2g", 0, 0.5, 0.8864]]}}, "notes_on_the_results": {"notes": ["No lower state came from starting with parallel spins."]}, "run_times": {"relaxation_and_ground_state": ["The learned potential PET-MAD, first guess at the structure, which DFT may not use (10 atoms): 14 s on 4 vCPUs (Intel Xeon).", "r²SCAN single point, 5 runs (10 atoms): from 14 s (128 k-points, light settings) to 36 s (384 k-points) on 4 vCPUs (AMD EPYC), summing to 2.0 min.", "r²SCAN relaxation, 2 runs (10 atoms): 12 s (144 k-points, 4 steps) and 22 s (384 k-points, 6 steps) on 16 vCPUs (AMD EPYC).", "r²SCAN single point with band energies (10 atoms, 192 k-points, bands at 104 k-points): 17 s on 16 vCPUs (AMD EPYC).", "r²SCAN single point with density of states (10 atoms, 72 k-points, 576-point k-mesh for the density of states): 32 s on 4 vCPUs (AMD EPYC).", "r²SCAN+SOC single point with density of states (10 atoms, 72 k-points, 576-point k-mesh for the density of states): 33 s on 16 vCPUs (AMD EPYC).", "Together these used 33 vCPU-minutes."]}}